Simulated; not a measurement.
{"material": "Ag(001) on W₂C(111) (ζ-Fe₂N structure)", "family": "metal films on conducting carbides and nitrides", "design": {"metal": "Ag(001)", "substrate": "W2C(111)"}, "interface": "Ag(001) on W₂C(111) (ζ-Fe₂N structure)", "metal_structure": "fcc", "model": "A clean film on a clean face, at 0 K. It is strained to a common cell with at least six of its atoms to a layer, and never to a smaller one or a multiple of that, even where the two lattices match, so it usually meets the face at many different sites. The work of adhesion is the work to part them, or twice the metal's surface energy if that is less. The contact angle follows from it by the Young–Dupré equation.", "method": "r²SCAN+rVV10 with PAW at 450 eV, in the DFT code. The learned potential PET-MAD searched for the face's reconstruction and the film's placing, and DFT relaxed the lowest that it found, with the ceramic's lower half held and the film's outer layers rigid. There is no dipole correction. Each material's crystal and surface energy, and an insulator's band edges, were calculated once beforehand, and aren't among this design's timed runs.", "check_against_measurements": {"summary": "The work of adhesion was compared with published wetting, mostly read at second hand (Samsonov 1980, Xiao 1996, Nicholas 1998, Frage 2002, and others). Nearly all is of liquid drops, whose works were divided by 0.78, the median ratio of the liquids' measured tensions to the calculated surface energies. Only six pairs on these crystals were scored, too few for a verdict. Changes between Ag, Cu, Co and Ni on TiN were 0.89 J/m² off, against 1.68 for predicting none. The one change of substrate was 2.7 J/m² off, against a single doubtful angle for Co on ZrN, so the least change is supported only for a change of metal. On TiN and TiC, Ag, Cu, Co and Sn came out 0.5 to 1.2 J/m² too high. Pairs that reacted in the laboratory or were disputed were left out, though some are allowed here, such as Co on TiC. The angle was not scored, and the height is unchecked. Those six are all on the rock salt structure. Two that were found later, Cu on Mo₂C and Ag on Ti₂SnC, were missed by 0.1 and 0.2 J/m². The second was calculated to wet fully, so its value is just twice silver's surface energy. The other structures are unchecked, as are films of Sb, Bi and compounds.", "properties": {"work of adhesion": {"bar": "missed, with an error in a change of 1.30 J/m² where at most 0.45 was allowed, on 4 independent changes where 8 were needed", "least_change_taken_as_resolved": "1.5 J/m²"}}}, "work_of_adhesion_J_per_m2": 2.35, "work_to_part_J_per_m2": 2.35, "work_to_part_before_sides_relax_J_per_m2": 2.75, "work_to_part_by_PET_MAD_J_per_m2": 1.8, "contact_angle_degrees": 36, "metal_surface_energy_J_per_m2": 1.29, "ceramic_surface_energy_mean_of_both_faces_J_per_m2": 3.06, "first_layer_above_highest_ceramic_atom_angstrom": 1.82, "first_layer_to_nearest_ceramic_atom": {"Ag–W": {"least_angstrom": 2.61, "mean_angstrom": 2.86}, "Ag–C": {"least_angstrom": 2.26, "mean_angstrom": 3.1}}, "in_the_top_angstrom_of_a_cell_of_the_bare_face": "3 W and 3 C", "area_angstrom2": 98.1, "film_principal_strains": [0.0454, -0.058], "angle_as_laid_between_film_shortest_in_plane_bond_and_face_shortest_repeat_degrees": 12.4, "k_mesh": [3, 2, 1], "crystals": ["W₂C is indexed in Pbcn, with a = 4.710 Å, b = 6.064 Å, c = 5.195 Å, as DFT relaxed it. It started from the Materials Project's entry mp-2034, which PET-MAD relaxed first."], "structure_relaxed_by_PET_MAD": {"cell_angstrom": [[3.849, 6.997, 0.0], [-10.176, 6.997, 0.0], [0.0, 0.0, 27.336]], "elements": ["W", "W", "W", "W", "C", "C", "C", "C", "W", "W", "W", "W", "C", "C", "C", "C", "W", "W", "W", "W", "W", "W", "W", "W", "W", "W", "W", "W", "C", "C", "C", "C", "W", "W", "W", "W", "C", "C", "C", "C", "W", "W", "W", "W", "W", "W", "W", "W", "W", "W", "W", "W", "C", "C", "C", "C", "W", "W", "W", "W", "C", "C", "C", "C", "W", "W", "W", "W", "W", "W", "W", "W", "Ag", "Ag", "Ag", "Ag", "Ag", "Ag", "Ag", "Ag", "Ag", "Ag", "Ag", "Ag", "Ag", "Ag", "Ag", "Ag", "Ag", "Ag", "Ag", "Ag", "Ag", "Ag", "Ag", "Ag", "Ag", "Ag", "Ag", "Ag", "Ag", "Ag", "Ag", "Ag", "Ag", "Ag", "Ag", "Ag", "Ag", "Ag", "Ag", "Ag", "Ag", "Ag", "Ag", "Ag", "Ag", "Ag", "Ag", "Ag"], "positions_angstrom": [[0.336, 6.706, 5.623], [-6.677, 6.706, 5.623], [-7.534, 11.707, 5.773], [-4.371, 4.711, 5.773], [-7.973, 8.263, 5.622], [-0.96, 8.263, 5.622], [0.563, 4.571, 5.5], [-6.449, 4.571, 5.5], [-1.43, 4.457, 6.158], [-4.593, 11.454, 6.158], [0.819, 2.601, 6.373], [-2.344, 9.598, 6.373], [-6.062, 12.998, 6.308], [-2.898, 6.001, 6.308], [-4.443, 9.376, 6.342], [-1.279, 2.38, 6.342], [-6.515, 9.366, 6.717], [-3.351, 2.369, 6.717], [-4.382, 7.369, 6.924], [2.631, 7.369, 6.924], [-8.5, 7.06, 7.44], [-1.487, 7.06, 7.44], [0.806, 5.139, 7.73], [-6.206, 5.139, 7.73], [-6.546, 11.927, 8.267], [-3.382, 4.931, 8.267], [-1.152, 3.022, 8.517], [-4.316, 10.019, 8.517], [-6.398, 9.852, 8.732], [-3.234, 2.855, 8.732], [2.195, 6.405, 8.719], [-4.818, 6.405, 8.719], [-8.479, 9.723, 8.983], [-1.467, 9.723, 8.983], [-6.231, 7.821, 9.302], [0.782, 7.821, 9.302], [0.277, 4.201, 9.532], [-2.887, 11.198, 9.532], [-8.317, 7.7, 9.532], [-1.305, 7.7, 9.532], [-0.226, 0.553, 9.768], [-3.39, 7.553, 9.751], [-1.192, 5.635, 10.036], [-8.204, 5.64, 10.045], [1.76, 5.314, 10.517], [-5.266, 5.322, 10.503], [-6.236, 10.518, 10.731], [-3.049, 3.507, 10.742], [-0.249, 3.173, 11.244], [-3.41, 10.158, 11.224], [-8.127, 8.257, 11.607], [-1.111, 8.258, 11.581], [-0.066, 1.071, 11.777], [-3.227, 8.062, 11.755], [-0.039, 3.864, 13.411], [-3.175, 10.858, 13.42], [-5.347, 7.921, 12.006], [1.661, 7.926, 11.997], [-6.231, 12.981, 12.292], [-3.07, 5.968, 12.212], [-6.722, 9.386, 12.592], [0.3, 9.369, 12.624], [1.862, 5.963, 12.658], [-5.143, 5.957, 12.638], [-0.221, 5.743, 12.568], [-7.224, 5.749, 12.563], [2.014, 3.884, 12.918], [-5.006, 3.869, 12.879], [-5.246, 10.609, 13.286], [-2.136, 3.679, 13.348], [0.062, 1.858, 13.635], [-3.045, 8.849, 13.604], [-4.391, 5.048, 15.458], [-2.855, 8.655, 16.207], [-5.433, 8.213, 15.301], [-8.078, 7.373, 15.089], [-3.448, 11.595, 15.585], [-6.284, 11.089, 15.701], [-8.86, 10.298, 15.72], [-11.631, 9.67, 15.837], [-6.886, 13.819, 15.478], [-9.539, 13.193, 15.537], [-2.01, 6.372, 14.886], [-0.296, 9.133, 15.288], [-3.021, 3.887, 17.704], [-1.048, 7.292, 17.654], [-3.741, 6.652, 17.719], [-6.386, 6.44, 17.453], [-1.842, 10.609, 17.71], [-4.596, 9.923, 17.754], [-7.168, 9.117, 17.624], [-9.817, 8.537, 17.689], [-5.168, 12.782, 17.659], [-7.876, 12.148, 17.725], [-10.545, 11.518, 17.698], [-8.645, 14.937, 17.712], [-4.724, 5.114, 19.798], [-2.8, 8.612, 19.798], [-5.458, 8.029, 19.798], [-8.116, 7.446, 19.798], [-3.534, 11.527, 19.798], [-6.192, 10.944, 19.798], [-8.85, 10.361, 19.798], [-11.509, 9.778, 19.798], [-6.926, 13.859, 19.798], [-9.584, 13.276, 19.798], [-2.066, 5.697, 19.798], [-0.142, 9.195, 19.798], [-3.028, 3.947, 21.836], [-1.104, 7.446, 21.836], [-3.762, 6.863, 21.836], [-6.42, 6.28, 21.836], [-1.838, 10.361, 21.836], [-4.496, 9.778, 21.836], [-7.154, 9.195, 21.836], [-9.813, 8.612, 21.836], [-5.23, 12.693, 21.836], [-7.888, 12.11, 21.836], [-10.546, 11.527, 21.836], [-8.622, 15.026, 21.836]]}, "structure_relaxed_by_DFT": {"cell_angstrom": [[3.849, 6.997, 0.0], [-10.176, 6.997, 0.0], [0.0, 0.0, 27.336]], "elements": ["W", "W", "W", "W", "C", "C", "C", "C", "W", "W", "W", "W", "C", "C", "C", "C", "W", "W", "W", "W", "W", "W", "W", "W", "W", "W", "W", "W", "C", "C", "C", "C", "W", "W", "W", "W", "C", "C", "C", "C", "W", "W", "W", "W", "W", "W", "W", "W", "W", "W", "W", "W", "C", "C", "C", "C", "W", "W", "W", "W", "C", "C", "C", "C", "W", "W", "W", "W", "W", "W", "W", "W", "Ag", "Ag", "Ag", "Ag", "Ag", "Ag", "Ag", "Ag", "Ag", "Ag", "Ag", "Ag", "Ag", "Ag", "Ag", "Ag", "Ag", "Ag", "Ag", "Ag", "Ag", "Ag", "Ag", "Ag", "Ag", "Ag", "Ag", "Ag", "Ag", "Ag", "Ag", "Ag", "Ag", "Ag", "Ag", "Ag", "Ag", "Ag", "Ag", "Ag", "Ag", "Ag", "Ag", "Ag", "Ag", "Ag", "Ag", "Ag"], "positions_angstrom": [[0.336, 6.706, 5.623], [-6.677, 6.706, 5.623], [-7.534, 11.707, 5.773], [-4.371, 4.711, 5.773], [-7.973, 8.263, 5.622], [-0.96, 8.263, 5.622], [0.563, 4.571, 5.5], [-6.449, 4.571, 5.5], [-1.43, 4.457, 6.158], [-4.593, 11.454, 6.158], [0.819, 2.601, 6.373], [-2.344, 9.598, 6.373], [-6.062, 12.998, 6.308], [-2.898, 6.001, 6.308], [-4.443, 9.376, 6.342], [-1.279, 2.38, 6.342], [-6.515, 9.366, 6.717], [-3.351, 2.369, 6.717], [-4.382, 7.369, 6.924], [2.631, 7.369, 6.924], [-8.5, 7.06, 7.44], [-1.487, 7.06, 7.44], [0.806, 5.139, 7.73], [-6.206, 5.139, 7.73], [-6.546, 11.927, 8.267], [-3.382, 4.931, 8.267], [-1.152, 3.022, 8.517], [-4.316, 10.019, 8.517], [-6.398, 9.852, 8.732], [-3.234, 2.855, 8.732], [2.195, 6.405, 8.719], [-4.818, 6.405, 8.719], [-8.479, 9.723, 8.983], [-1.467, 9.723, 8.983], [-6.231, 7.821, 9.302], [0.782, 7.821, 9.302], [0.277, 4.201, 9.532], [-2.887, 11.198, 9.532], [-8.317, 7.7, 9.532], [-1.305, 7.7, 9.532], [-0.227, 0.56, 9.756], [-3.393, 7.567, 9.739], [-1.184, 5.638, 10.049], [-8.194, 5.641, 10.075], [1.772, 5.307, 10.497], [-5.254, 5.315, 10.485], [-6.216, 10.554, 10.729], [-3.043, 3.54, 10.736], [-0.246, 3.199, 11.251], [-3.394, 10.176, 11.23], [-8.152, 8.283, 11.593], [-1.137, 8.289, 11.566], [-0.08, 1.108, 11.758], [-3.237, 8.083, 11.737], [-0.06, 3.882, 13.416], [-3.192, 10.861, 13.413], [-5.355, 7.976, 12.0], [1.649, 7.978, 11.97], [-6.266, 13.025, 12.281], [-3.084, 5.994, 12.212], [-6.748, 9.43, 12.608], [0.283, 9.394, 12.652], [1.82, 6.01, 12.609], [-5.173, 5.986, 12.574], [-0.262, 5.762, 12.595], [-7.251, 5.783, 12.589], [2.006, 3.925, 12.931], [-5.019, 3.893, 12.869], [-5.272, 10.66, 13.265], [-2.154, 3.701, 13.357], [0.066, 1.88, 13.621], [-3.059, 8.854, 13.59], [-4.357, 5.012, 15.386], [-2.888, 8.66, 16.183], [-5.42, 8.101, 15.178], [-8.079, 7.322, 14.98], [-3.43, 11.576, 15.542], [-6.286, 11.016, 15.683], [-8.874, 10.308, 15.691], [-11.66, 9.616, 15.801], [-6.878, 13.739, 15.34], [-9.538, 13.193, 15.479], [-2.012, 6.421, 14.848], [-0.326, 9.044, 15.175], [-3.024, 3.875, 17.627], [-1.062, 7.291, 17.577], [-3.752, 6.622, 17.629], [-6.4, 6.408, 17.397], [-1.834, 10.589, 17.642], [-4.618, 9.926, 17.678], [-7.179, 9.065, 17.545], [-9.823, 8.498, 17.577], [-5.189, 12.774, 17.564], [-7.887, 12.129, 17.65], [-10.56, 11.52, 17.607], [-8.648, 14.896, 17.645], [-4.735, 5.098, 19.673], [-2.811, 8.596, 19.673], [-5.469, 8.013, 19.673], [-8.127, 7.43, 19.673], [-3.544, 11.512, 19.673], [-6.203, 10.928, 19.673], [-8.861, 10.346, 19.673], [-11.519, 9.762, 19.673], [-6.937, 13.844, 19.673], [-9.595, 13.261, 19.673], [-2.077, 5.681, 19.673], [-0.152, 9.179, 19.673], [-3.039, 3.932, 21.711], [-1.114, 7.43, 21.711], [-3.773, 6.847, 21.711], [-6.431, 6.264, 21.711], [-1.848, 10.346, 21.711], [-4.507, 9.762, 21.711], [-7.165, 9.179, 21.711], [-9.823, 8.596, 21.711], [-5.241, 12.678, 21.711], [-7.899, 12.095, 21.711], [-10.557, 11.512, 21.711], [-8.633, 15.01, 21.711]]}, "run_times": ["search of a film's placings with PET-MAD (120 atoms): 84 s on 16 vCPUs (Intel Xeon).", "r²SCAN+rVV10 relaxation of a slab, 5 runs (48 to 120 atoms): 47 to 1,071 s each on 16 vCPUs (AMD EPYC, Intel Xeon)."]}